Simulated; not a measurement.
{"formula": "Ca4InGa", "space_group": "C2/c", "property": "relaxed structure and formation energy", "method": {"name": "r²SCAN", "program": "dft", "known_error": "On alloys and other crystals with few anions or none in our tests, it missed measured formation enthalpies by 0.05 eV per atom and volumes by 1.5% on average. Its competing phases and elements may have used any of our builds. Put on one zero, their energies agreed within 0.13 meV per atom in nine of ten, but about one magnetic run in fifty ended in another state."}, "notes": ["A learned potential took the relaxation's first steps, and DFT finished it. No distortion of lower symmetry was looked for, except any that an order of spins or orbitals brings, so the crystal may be unstable against one.", "The hull is built from a list of measured and predicted phases of these elements, in the same method. Most of those were relaxed by a learned potential and then loosely by DFT, which in a few left the potential's cell as it was.", "The states at the Fermi level are averaged over about 0.1 eV.", "A label such as Ca1 counts that element's sites, in the structure's order.", "The formation energy is relative to fcc Ca, tetragonal In and α-Ga.", "Our list of phases has no other structure of this formula, so none was compared."], "caution": "Some of these results are doubtful; see the notes after them.", "values": {"formation_energy_eV_per_atom": -0.394, "energy_above_hull_meV_per_atom": 58, "cohesive_energy_eV_per_atom": 2.66, "band_gap_eV": 0.0, "states_at_fermi_level_per_eV_per_atom": 0.5, "unenhanced_sommerfeld_coefficient_mJ_per_K2_per_mol_of_atoms": 1.18, "density_g_per_cm3": 3.0, "volume_Å3_per_atom": 31.79, "magnetic_order": "ferromagnetic", "kind_of_order_is_decided_in_this_method": false, "net_moment_μB_per_formula_unit": 0.59, "dimensions_of_bonding": 3, "is_polar": false, "nearest_neighbours_Å": {"Ga–Ga": 3.02, "Ca–Ga": 3.07, "Ca–In": 3.3}, "neighbours": {"Ca1": "2 Ga at 3.07 and 3.13 Å, 2 In at 3.30 and 3.41 Å and 8 Ca at 3.56 to 3.98 Å", "Ca2": "2 Ga at 3.18 and 3.25 Å, 3 In (1 at 3.42, 1 at 3.55 and 1 at 3.67 Å) and 8 Ca at 3.53 to 3.98 Å", "In": "10 Ca at 3.30 to 3.67 Å", "Ga": "2 Ga at 3.02 Å and 8 Ca at 3.07 to 3.25 Å"}, "lowest_mixture_of_other_formulas": [{"formula": "Ca5InGa2", "space_group": "I4/mcm", "share_of_atoms": 0.586, "formation_energy_eV_per_atom": -0.48, "structure_is_from": "Alexandria"}, {"formula": "Ca8In3", "space_group": "P-1", "share_of_atoms": 0.343, "formation_energy_eV_per_atom": -0.423, "structure_is_from": "the Materials Project"}, {"formula": "Ca28Ga11", "space_group": "Imm2", "share_of_atoms": 0.071, "formation_energy_eV_per_atom": -0.362, "structure_is_from": "the Materials Project"}], "energy_above_that_mixture_meV_per_atom": 58}, "structure": {"cell": {"a": 9.4, "b": 14.309, "c": 6.044, "beta": 110.21}, "sites": [["Ca", "8f", 0.1187, 0.1743, 0.0636], ["Ca", "8f", 0.1999, 0.4287, 0.345], ["In", "4e", 0, 0.6338, 0.25], ["Ga", "4e", 0, 0.0028, 0.25]], "relaxed_in": "r²SCAN", "before_relaxation": {"source": "a calculated one from the Alexandria database", "space_group": "C2/c", "cell": {"a": 9.437, "b": 14.368, "c": 6.016, "beta": 109.88}, "sites": [["Ca", "8f", 0.118, 0.1759, 0.0641], ["Ca", "8f", 0.2, 0.4267, 0.3457], ["In", "4e", 0, 0.632, 0.25], ["Ga", "4e", 0, 0.0021, 0.25]]}}, "notes_on_the_results": {"notes": ["The magnetic order is undecided, since the lowest states are too close to rank with confidence. DFT often gives a metal weak moments that the real one lacks, so this one's may not be real."]}, "run_times": {"relaxation_and_ground_state": ["The learned potential PET-MAD, first guess at the structure, which DFT may not use (12 atoms): 11 s on 4 vCPUs (AMD EPYC).", "r²SCAN single point, 2 runs (12 atoms): 18 s (96 k-points, light settings) and 32 s (24 k-points, spin-polarised) on 4 vCPUs (AMD EPYC).", "r²SCAN single point, 16 runs: from 13 s (12 atoms, 96 k-points, spin-polarised, light settings) to 3.6 min (24 atoms, 144 k-points, spin-polarised) on 16 vCPUs (AMD EPYC), summing to 11 min.", "r²SCAN relaxation, 6 runs: from 16 s (12 atoms, 105 k-points, 4 steps) to 4.7 min (24 atoms, 144 k-points, spin-polarised, 5 steps) on 16 vCPUs (AMD EPYC), summing to 9.3 min.", "r²SCAN single point with band energies (12 atoms, 288 k-points, bands at 188 k-points, spin-polarised): 72 s on 16 vCPUs (AMD EPYC).", "Together these used 5.9 vCPU-hours."]}}